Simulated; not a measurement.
{"formula": "CsSrGaF6", "space_group": "P312", "property": "electric field gradients and quadrupole couplings", "method": {"name": "r²SCAN", "program": "dft", "known_error": "In our tests on 74 crystals, 83 quadrupole couplings of various elements lay typically 10% from the measured ones, and within 25% four times in five, though small ones can be far off."}, "notes": ["The gradients are for atoms at rest. Vzz is the tensor's principal value of largest size. A coupling is the size of eQVzz/h, for the isotope's tabulated quadrupole moment Q (Stone, IAEA, INDC(NDS)-0833, 2021).", "The remaining notes are on the crystal's structure and ground state.", "The gap of a halide in r²SCAN is typically 25 to 35% too narrow, by our tests."], "structure": {"cell": {"a": 5.936, "c": 6.143}, "sites": [["Cs", "1a", 0, 0, 0], ["Sr", "1d", "1/3", "2/3", 0.5], ["Ga", "1f", "2/3", "1/3", 0.5], ["F", "6l", 0.4112, 0.0622, 0.6769]], "relaxed_in": "r²SCAN", "starting_structure": "a calculated one from the Alexandria database"}, "values": {"sites": {"Cs": {"Vzz_1e21_V_per_m2": -5.59, "asymmetry": 0.0, "isotope": "133Cs", "quadrupole_coupling_size_MHz": 0.463, "highest_NQR_line_MHz": 0.099}, "Sr": {"Vzz_1e21_V_per_m2": 9.37, "asymmetry": 0.0, "isotope": "87Sr", "quadrupole_coupling_size_MHz": 69.1, "highest_NQR_line_MHz": 11.5}, "Ga": {"Vzz_1e21_V_per_m2": 0.35, "asymmetry": 0.0, "Vzz_axis": "along c", "isotope": "69Ga", "quadrupole_coupling_size_MHz": 1.45, "highest_NQR_line_MHz": 0.725}, "F": {"Vzz_1e21_V_per_m2": 8.31, "asymmetry": 0.11}}}, "ground_state": {"method": "r²SCAN", "program": "dft", "energy_above_hull_meV_per_atom": 67, "magnetic_order": "none"}, "notes_on_the_results": {"notes": ["By Löwdin's projections, Ga's p orbital along the axis of Vzz holds 0.36 electrons, and the two across it 0.37 each on average. These counts move charge from anions to cations, so they compare only between sites with like neighbours, and to about 0.03 electron. In our tests an imbalance of under 0.2 electron followed the gradient poorly."]}, "run_times": {"this_property": ["r²SCAN single point with electric field gradients (9 atoms, 294 k-points): 20 s on 4 vCPUs (Intel Xeon).", "r²SCAN single point (9 atoms, 294 k-points): 26 s on 4 vCPUs (Intel Xeon).", "Together these used 3.1 vCPU-minutes."]}}